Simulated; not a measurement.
{"formula": "Ti4Mo2C3S3", "space_group": "C2/c", "property": "electric field gradients and quadrupole couplings", "method": {"name": "r²SCAN", "program": "dft", "known_error": "In our tests on 74 crystals, 83 quadrupole couplings of various elements lay typically 10% from the measured ones, and within 25% four times in five, though small ones can be far off."}, "notes": ["The gradients are for atoms at rest. Vzz is the tensor's principal value of largest size. A coupling is the size of eQVzz/h, for the isotope's tabulated quadrupole moment Q (Stone, IAEA, INDC(NDS)-0833, 2021). A site's number counts its element's sites in the structure's order."], "caution": "Some of these results are doubtful; see the notes after them.", "values": {"sites": {"Ti1": {"Vzz_1e21_V_per_m2": 0.96, "asymmetry": 0.67, "Vzz_axis": "at 60° to its shortest bond (to C)", "isotope": "49Ti", "quadrupole_coupling_size_MHz": 5.76, "highest_NQR_line_MHz": 1.18}, "Ti2": {"Vzz_1e21_V_per_m2": 1.0, "asymmetry": 0.52, "Vzz_axis": "at 64° to its shortest bond (to C)", "isotope": "49Ti", "quadrupole_coupling_size_MHz": 5.98, "highest_NQR_line_MHz": 1.24}, "Mo": {"Vzz_1e21_V_per_m2": 3.48, "asymmetry": 0.12, "isotope": "95Mo", "quadrupole_coupling_size_MHz": 1.85, "highest_NQR_line_MHz": 0.554}, "C1": {"Vzz_1e21_V_per_m2": 0.5, "asymmetry": 0.06}, "C2": {"Vzz_1e21_V_per_m2": 0.61, "asymmetry": 0.05}, "S1": {"Vzz_1e21_V_per_m2": -3.21, "asymmetry": 0.8, "isotope": "33S", "quadrupole_coupling_size_MHz": 5.39, "highest_NQR_line_MHz": 2.97}, "S2": {"Vzz_1e21_V_per_m2": -3.17, "asymmetry": 0.8, "isotope": "33S", "quadrupole_coupling_size_MHz": 5.33, "highest_NQR_line_MHz": 2.94}}}, "structure": {"cell": {"a": 9.723, "b": 5.619, "c": 11.527, "beta": 106.21}, "sites": [["Ti", "8f", 0.1154, 0.0888, 0.0979], ["Ti", "8f", 0.2199, 0.0802, 0.4023], ["Mo", "8f", 0.0516, 0.4188, 0.911], ["C", "4c", 0.25, 0.25, 0], ["C", "8f", 0.0873, 0.2393, 0.5001], ["S", "4e", 0, 0.9128, 0.25], ["S", "8f", 0.165, 0.4181, 0.2501]], "relaxed_in": "r²SCAN", "starting_structure": "a calculated one from the Open Quantum Materials Database"}, "ground_state": {"method": "r²SCAN", "program": "dft", "energy_above_hull_meV_per_atom": 31, "magnetic_order": "none"}, "notes_on_the_results": {"notes": ["At Mo, C1, C2, S1 and S2, a coarser mesh of k-points may change the gradient by up to a quarter, or by 0.04 × 10²¹ V/m² where it is small.", "Where the asymmetry is near 1, Vzz's sign and axis say little."]}, "run_times": {"this_property": ["r²SCAN single point with electric field gradients, 2 runs (24 atoms): 29 s (288 k-points) and 64 s (720 k-points) on 16 vCPUs (Intel Xeon)."]}}